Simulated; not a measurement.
{"material": "amorphous SiO₂/largely crystalline HfO₂ with an oxide layer of 50% Mg and 50% Sm", "family": "dipole layers between amorphous silica and largely crystalline hafnia", "design": {"dopant": "Mg", "codopant": "Sm", "share": 50}, "added_cations_1e14_per_cm2": {"Mg": 3.63, "Sm": 3.63}, "method": "Learned potentials made this structure. NEP89 quenched the two films, and PET-MAD relaxed them, and then, with every mass set to 25 u, melted the middle of the stack at 5000 K, held it at 3200 K for 4.5 ps, cooled it to 1400 K in 9 ps and then to 100 K, and relaxed it. r²SCAN in our DFT code at 500 eV (PAW, Γ point, dipole correction) then relaxed it for up to 12 steps, towards 0.12 eV/Å. Atoms tagged 0 stayed where the potentials put them, and those tagged 2 moved as one body. The undoped stacks' and crystalline oxides' values were calculated beforehand in our DFT code, with the same PAW files. A threshold shift is the vacuum step of a blank, which is the same stack with a layer of HfO₂, less this stack's. The learned potential is poor for open 4f shells, so it melted Y in place of Sm, and only the DFT relaxation tells the two apart. There Sm is trivalent, with its 4f electrons held in the core, so their levels are left out of the gap.", "check_against_measurements": "This method missed its check: for six elements, differences between mean shifts were 0.32 V off, where 0.25 was allowed and predicting no change gives 0.44. That supports a large change's direction, and not its size. The other quantities are unchecked. No measured shift was compared for Sm.", "limits": "There is no silicon channel, gate metal or fixed charge, and the layer was put at the interface by hand. The potentials have no explicit long-range electrostatics. PET-MAD's energies favour large dipoles more than r²SCAN's do, so it probably exaggerates differences between layers. The slab's free faces can set its gap. The melt's height is fixed by an assumed volume for each oxide, which the added thickness mostly repeats.", "note": "This is one small glass. Its step scatters from glass to glass by 0.6 to 1.2 V, depending on the layer, so only the mean of many is a prediction. A state's shares are as our DFT code divides it among the atoms, and another division would give other shares.", "caution": "Some of these results are doubtful; see the notes after them.", "zero_of_the_shifts": "The blank only adds HfO₂ to HfO₂, which should shift nothing, yet its vacuum step lies 0.26 ± 0.05 V from that of the stack with no layer, for an unknown cause. So the zero of these shifts is unsure by about that much, and those from the blank were mostly more negative than the measured ones.", "threshold_shift_of_all_cells_V": {"mean": -0.436, "standard_error": 0.072, "cells": 128, "mean_from_the_stack_with_no_layer": -0.172}, "r2SCAN": {"vacuum_step_hafnia_less_silica_eV": -0.441, "slab_gap_eV": 4.234, "highest_filled_state_shares": {"Si": 0.0, "O": 0.95, "Hf": 0.05, "Sm": 0.0, "Mg": 0.0}, "lowest_empty_state_shares": {"Si": 0.03, "O": 0.43, "Hf": 0.53, "Sm": 0.01, "Mg": 0.01}, "threshold_shift_V": -1.58, "largest_force_left_eV_per_angstrom": 0.115, "dopants": {"Mg": {"effective_coordination_number": 4.55, "oxygen_bond_angstrom": 2.036, "share_of_its_oxygens_on_Si": 0.69, "share_of_its_oxygens_on_Hf": 0.44}, "Sm": {"effective_coordination_number": 5.04, "oxygen_bond_angstrom": 2.297, "share_of_its_oxygens_on_Si": 0.5, "share_of_its_oxygens_on_Hf": 0.5}}, "Si_O_Si_bridges": 37, "oxygens_on_one_Si": 22, "O_O_bonds": 0}, "structure_from_the_learned_potentials": {"cell_angstrom": [10.5, 10.5, 29.0], "elements": "Si O O Si O O Si O O O O O O O O O O O Si Si O Si O O O O Si Si O O Si O O Si Si O Si O Si Si O O O O Si Si O O O O O O O Si Si O O O Si Si Si O O Si O O O Si O O O Si O Hf Hf O Hf O O O Hf O O Hf O O O O O O Hf Hf Hf O O O O Hf O Hf Hf O O Hf Hf O O Hf O Hf Hf O Hf O Hf O Hf O O O O O Hf O O Hf O O O Hf O O O O O O O O O O O Hf O Hf Sm Sm O O O O Sm Mg O O Sm O O Mg Mg Mg O O", "tags": "110110010111001001101111011001000100010100000111100100100011011010001010111222122112212221121211222211121221122221121111221122121121211221221112111111111111111111", "positions_angstrom": [[4.229, 10.347, 11.638], [3.635, 6.485, 10.122], [6.627, 9.704, 5.637], [0.309, 1.479, 16.12], [5.369, 6.398, 12.046], [6.718, 4.893, 7.831], [4.509, 2.993, 8.544], [5.863, 2.972, 9.428], [7.6, 8.615, 7.929], [1.013, 1.102, 13.021], [2.73, 6.451, 12.426], [7.856, 10.476, 9.912], [5.556, 5.339, 5.494], [1.045, 4.351, 6.155], [4.562, 10.024, 10.084], [8.348, 3.036, 8.494], [1.243, 9.675, 5.768], [7.777, 4.81, 10.273], [6.696, 8.845, 16.696], [0.204, 8.68, 6.545], [4.611, 1.179, 12.366], [8.315, 1.047, 11.076], [4.692, 8.913, 12.297], [0.997, 7.657, 10.595], [4.457, 6.346, 7.614], [7.047, 2.769, 14.693], [3.92, 5.751, 11.603], [7.862, 9.688, 6.714], [9.864, 2.401, 6.458], [0.022, 4.374, 10.682], [4.021, 10.445, 8.654], [7.293, 3.114, 6.046], [2.915, 6.08, 5.521], [0.43, 2.946, 10.046], [3.371, 5.82, 8.676], [4.822, 3.277, 6.965], [7.117, 3.914, 9.075], [9.112, 8.116, 9.958], [1.555, 5.878, 6.41], [8.32, 3.828, 14.651], [3.652, 4.265, 9.094], [3.831, 10.454, 5.534], [1.917, 5.953, 7.992], [3.85, 1.557, 8.743], [6.113, 4.17, 6.492], [1.242, 0.656, 11.532], [3.987, 4.181, 11.877], [7.498, 5.288, 14.558], [2.596, 10.173, 11.572], [1.891, 1.73, 6.386], [5.171, 9.845, 7.672], [1.631, 2.056, 10.731], [8.015, 0.734, 7.203], [0.844, 2.901, 6.891], [5.983, 7.895, 12.008], [9.223, 9.119, 6.036], [2.683, 10.059, 7.818], [0.941, 3.118, 8.504], [0.163, 8.751, 9.788], [7.696, 8.893, 9.559], [2.395, 0.167, 6.332], [9.332, 8.961, 14.739], [7.073, 8.081, 13.169], [8.362, 2.306, 7.024], [0.313, 10.188, 10.558], [4.749, 7.971, 5.615], [0.517, 7.113, 6.153], [4.431, 6.442, 6.0], [6.599, 8.189, 10.514], [0.293, 8.938, 8.152], [9.618, 1.99, 10.546], [5.069, 9.499, 6.073], [10.38, 6.637, 15.107], [4.053, 1.88, 19.162], [8.28, 0.047, 14.382], [3.578, 8.933, 21.686], [4.695, 7.185, 21.975], [6.06, 0.182, 23.448], [10.158, 0.112, 19.887], [3.576, 5.439, 21.687], [4.693, 0.184, 21.973], [9.848, 5.63, 17.896], [4.846, 5.488, 17.564], [7.358, 8.928, 23.076], [3.578, 1.936, 21.685], [10.081, 7.266, 19.857], [8.828, 5.431, 21.687], [6.104, 1.928, 21.489], [8.502, 0.178, 23.498], [9.168, 3.903, 16.027], [5.953, 8.811, 19.39], [2.11, 8.932, 23.08], [0.813, 5.619, 19.353], [3.254, 3.686, 23.499], [7.633, 7.515, 16.315], [4.873, 3.655, 19.884], [8.502, 3.676, 23.497], [4.692, 3.687, 21.973], [8.507, 7.18, 23.504], [7.355, 1.927, 23.074], [0.843, 8.678, 15.604], [6.72, 9.928, 15.524], [4.764, 2.052, 17.432], [2.107, 1.934, 23.075], [8.398, 7.049, 14.286], [0.811, 3.684, 23.449], [8.829, 8.928, 21.686], [0.985, 9.152, 19.346], [2.372, 2.923, 19.121], [9.946, 7.18, 21.978], [9.942, 3.679, 21.974], [0.858, 8.923, 21.496], [7.358, 5.429, 23.076], [7.504, 9.287, 18.094], [3.447, 6.944, 17.846], [3.259, 7.186, 23.506], [0.78, 1.85, 19.383], [8.537, 0.206, 12.426], [1.52, 4.766, 14.082], [1.311, 2.627, 15.574], [6.106, 8.926, 21.492], [6.066, 7.18, 23.449], [0.83, 6.389, 13.253], [2.167, 0.269, 19.125], [6.061, 3.683, 23.447], [2.107, 5.435, 23.079], [2.056, 5.379, 17.782], [0.854, 1.928, 21.491], [7.126, 4.145, 18.152], [8.846, 7.395, 18.128], [6.105, 5.43, 21.491], [10.442, 8.597, 17.622], [0.855, 5.428, 21.493], [10.239, 3.742, 19.757], [2.102, 7.395, 19.327], [3.253, 0.186, 23.498], [8.827, 1.927, 21.683], [7.322, 2.25, 11.492], [0.816, 7.179, 23.454], [0.812, 0.184, 23.449], [4.932, 0.039, 19.802], [5.989, 5.271, 19.245], [4.741, 7.196, 19.735], [9.943, 0.178, 21.974], [5.543, 3.612, 16.303], [2.362, 2.838, 13.643], [9.424, 1.256, 15.313], [9.24, 3.67, 13.376], [4.305, 3.25, 14.533], [1.099, 0.068, 16.092], [0.717, 4.729, 16.096], [9.417, 6.132, 10.592], [5.249, 8.444, 17.4], [10.33, 2.05, 17.608], [5.643, 3.02, 12.822], [1.39, 8.279, 13.662], [7.268, 6.992, 19.293], [2.397, 8.274, 11.915], [8.988, 3.701, 17.995], [8.79, 3.645, 11.566], [9.445, 6.501, 12.555], [2.459, 7.824, 16.402]]}, "structure_after_r2SCAN": {"cell_angstrom": [10.5, 10.5, 29.0], "elements": "Si O O Si O O Si O O O O O O O O O O O Si Si O Si O O O O Si Si O O Si O O Si Si O Si O Si Si O O O O Si Si O O O O O O O Si Si O O O Si Si Si O O Si O O O Si O O O Si O Hf Hf O Hf O O O Hf O O Hf O O O O O O Hf Hf Hf O O O O Hf O Hf Hf O O Hf Hf O O Hf O Hf Hf O Hf O Hf O Hf O O O O O Hf O O Hf O O O Hf O O O O O O O O O O O Hf O Hf Sm Sm O O O O Sm Mg O O Sm O O Mg Mg Mg O O", "tags": "110110010111001001101111011001000100010100000111100100100011011010001010111222122112212221121211222211121221122221121111221122121121211221221112111111111111111111", "positions_angstrom": [[4.12, 10.157, 11.636], [3.595, 6.488, 10.12], [6.627, 9.704, 5.637], [0.156, 0.72, 16.0], [5.238, 6.31, 12.058], [6.718, 4.893, 7.831], [4.509, 2.993, 8.544], [5.858, 2.986, 9.438], [7.6, 8.615, 7.929], [0.897, 0.673, 12.94], [2.527, 6.179, 12.33], [7.794, 10.402, 9.893], [5.556, 5.339, 5.494], [1.045, 4.351, 6.155], [4.496, 9.954, 10.076], [8.348, 3.036, 8.494], [1.243, 9.675, 5.768], [7.826, 4.757, 10.268], [6.447, 8.046, 16.603], [0.204, 8.68, 6.545], [4.282, 1.068, 12.318], [8.325, 0.919, 11.088], [4.846, 8.904, 12.363], [0.772, 7.316, 10.425], [4.457, 6.346, 7.614], [7.034, 1.914, 14.437], [3.821, 5.635, 11.554], [7.862, 9.688, 6.714], [9.864, 2.401, 6.458], [0.154, 4.151, 10.818], [4.021, 10.445, 8.654], [7.293, 3.114, 6.046], [2.915, 6.08, 5.521], [0.467, 2.746, 10.058], [3.371, 5.82, 8.676], [4.822, 3.277, 6.965], [7.117, 3.914, 9.075], [8.99, 7.982, 9.905], [1.555, 5.878, 6.41], [8.198, 3.08, 14.498], [3.652, 4.265, 9.094], [3.831, 10.454, 5.534], [1.917, 5.953, 7.992], [3.85, 1.557, 8.743], [6.113, 4.17, 6.492], [1.197, 0.344, 11.451], [3.931, 4.067, 11.763], [7.312, 4.486, 14.055], [2.512, 9.776, 11.532], [1.891, 1.73, 6.386], [5.171, 9.845, 7.672], [1.638, 1.736, 10.658], [8.015, 0.734, 7.203], [0.844, 2.901, 6.891], [5.952, 7.761, 11.962], [9.223, 9.119, 6.036], [2.683, 10.059, 7.818], [0.941, 3.118, 8.504], [0.038, 8.541, 9.709], [7.613, 8.828, 9.553], [2.395, 0.167, 6.332], [9.098, 8.288, 14.694], [7.118, 7.782, 13.074], [8.362, 2.306, 7.024], [0.225, 9.904, 10.548], [4.749, 7.971, 5.615], [0.517, 7.113, 6.153], [4.431, 6.442, 6.0], [6.505, 8.071, 10.451], [0.293, 8.938, 8.152], [9.65, 1.797, 10.492], [5.069, 9.499, 6.073], [10.073, 5.921, 14.978], [3.763, 0.976, 19.08], [8.022, -0.607, 14.259], [3.238, 8.022, 21.602], [4.355, 6.274, 21.891], [5.72, -0.729, 23.363], [9.833, -0.781, 19.789], [3.236, 4.528, 21.603], [4.353, -0.727, 21.888], [9.581, 4.791, 17.84], [4.611, 4.61, 17.508], [7.019, 8.016, 22.992], [3.238, 1.025, 21.601], [9.756, 6.394, 19.777], [8.488, 4.52, 21.603], [5.764, 1.017, 21.405], [8.163, -0.733, 23.414], [8.694, 3.227, 16.017], [5.65, 7.922, 19.296], [1.77, 8.021, 22.996], [0.524, 4.745, 19.292], [2.914, 2.775, 23.415], [7.361, 6.699, 16.16], [4.551, 2.758, 19.797], [8.163, 2.765, 23.412], [4.353, 2.776, 21.889], [8.168, 6.269, 23.42], [7.015, 1.016, 22.989], [0.544, 7.937, 15.605], [6.53, 9.212, 15.51], [4.495, 1.122, 17.349], [1.767, 1.023, 22.991], [8.215, 6.409, 14.16], [0.471, 2.773, 23.365], [8.49, 8.016, 21.602], [0.673, 8.264, 19.291], [2.076, 1.997, 19.054], [9.607, 6.268, 21.894], [9.603, 2.768, 21.889], [0.518, 8.012, 21.412], [7.018, 4.518, 22.992], [7.241, 8.404, 18.033], [3.147, 6.026, 17.771], [2.919, 6.275, 23.422], [0.474, 0.956, 19.297], [8.416, -0.055, 12.372], [1.578, 4.286, 14.111], [1.151, 1.878, 15.459], [5.766, 8.015, 21.408], [5.726, 6.269, 23.365], [0.698, 5.72, 13.187], [1.849, -0.648, 19.053], [5.721, 2.772, 23.363], [1.767, 4.524, 22.995], [1.798, 4.466, 17.767], [0.514, 1.017, 21.407], [6.906, 3.267, 18.26], [8.542, 6.528, 18.071], [5.766, 4.518, 21.407], [10.121, 7.752, 17.548], [0.516, 4.517, 21.409], [9.936, 2.848, 19.687], [1.786, 6.504, 19.245], [2.914, -0.726, 23.413], [8.487, 1.016, 21.599], [7.406, 2.184, 11.465], [0.476, 6.268, 23.37], [0.472, -0.727, 23.364], [4.609, -0.872, 19.716], [5.68, 4.398, 19.223], [4.418, 6.315, 19.636], [9.604, -0.733, 21.89], [5.53, 2.694, 16.332], [2.397, 2.3, 13.587], [9.28, 0.501, 15.185], [9.435, 3.125, 13.487], [4.324, 2.859, 14.516], [0.928, -0.695, 16.066], [0.414, 3.96, 15.994], [9.47, 5.996, 10.482], [4.998, 7.606, 17.28], [10.134, 1.312, 17.469], [5.637, 2.948, 12.733], [1.041, 7.66, 13.643], [6.959, 6.121, 19.219], [1.928, 7.962, 11.925], [8.744, 2.867, 17.975], [8.841, 3.641, 11.708], [9.288, 5.886, 12.441], [2.119, 6.927, 16.351]]}, "notes_on_the_results": {"known_limit": "Where our DFT code holds a lanthanide's 4f shell in the core, it uses pslibrary's PAW files with an added f projector. That projector was set by agreement with VASP, so a repeat in VASP isn't wholly independent. "}, "run_times": ["melt and quench of 2 cells with the learned potential PET-MAD, 64 runs (162 atoms): 2,073 to 5,385 s each on 4 vCPUs (AMD EPYC, Intel Xeon).", "r²SCAN relaxation in our DFT code, 128 runs (162 atoms): 126 to 837 s each on 16 vCPUs (AMD EPYC, Intel Xeon).", "HSE06 single point in our DFT code, 4 runs (162 atoms): 454 to 574 s each on 16 vCPUs (AMD EPYC)."]}